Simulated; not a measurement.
{"property": "core-level binding energies and their shifts (XPS)", "surface": "amorphous SiO₂ with 4.1 Si–CH₃ per nm²", "species": "benzaldehyde (benzaldehyde), after a reaction on the surface. It has become C8H9O (with CH3 from the slab, bonded to the surface's Si). Within the slab 1 Si–C bond opened.", "structure_from": "r²SCAN+rVV10 in our DFT code relaxed it, after a search with a learned potential. That search was for the whole adsorbate and met this product on the way, so other products may lie lower, and the barrier to it wasn't calculated. In that functional it lies at -1.89 eV from the clean slab and the free adsorbate.", "series": ["Core levels of the products of the adsorption of aldehydes and ketones on amorphous SiO₂ with 4.1 Si–CH₃ per nm², changing the groups on the carbonyl", "Core levels of the products of the adsorption of substituted benzenes on amorphous SiO₂ with 4.1 Si–CH₃ per nm², changing the substituent", "Core levels of the products of the adsorption of benzaldehyde on the metals, nitrides and oxides that meet in selective deposition, changing the surface", "Core levels of the products of the adsorption of benzaldehyde on amorphous SiO₂, changing how the surface is ended"], "slab": "The slab was cut from a glass that the learned potential PET-MAD-S 1.6 quenched from the melt, and that r²SCAN+rVV10 relaxed to zero stress. Its lower part is held, and the cut bonds there are capped with H or OH. That potential chose which silanols to condense, and annealed the top, and r²SCAN+rVV10 then chose among several forms. CH₃ took the place of every silanol's OH, and one Si bears two. Here its cell has 55 O, 29 Si, 30 H and 13 C in all, on 1.45 nm², which makes 0.69 of the added species per nm². This is one patch of 1.5 nm² of one glass, whose sites differ from each other and from other patches'. It has strained small rings, and hollows about 5 Å deep. Its CH₃ are crowded, so taking one off can also release strain.", "definition": "A binding energy is the energy that takes one electron out of that atom's core shell, with the other electrons relaxed and the nuclei held, as in the main line of an X-ray photoelectron spectrum (XPS). It counts from the clean face's vacuum level, with the substrate's own lines held where they are on the clean face, as spectra are aligned in practice. A measured spectrum counts from the sample's Fermi level, and so lies several eV lower, so it's the distances between the lines here, the substrate's included, that compare with one. A shift is this line less the other, so that a positive one is a higher binding energy. Its initial-state part is the change in the depth of the shell's Kohn–Sham level without a hole, and its final-state part is the rest, which is negative where the hole is better screened. Satellites, multiplets and vibrations are left out.", "method": "Plane-wave PAW DFT in VASP 6.6.1, in r²SCAN, HSE06 and PBEsol, all on that one structure, with a cutoff of 450 eV, real-space projectors, Gaussian smearing of 0.05 eV, the Γ point, and the Coulomb kernel cut off across the vacuum. The PAW files are O, Si_GW, H and C. Each energy is the difference of two self-consistent total energies, with and without the hole (ΔSCF). The hole is spherical and has no spin, and the rest of the core is frozen. The runs have no spin. The electron leaves the slab. Our own classical correction turns the thin slab, with a hole in every cell, into a thick solid with one hole. It treats the hole as a charge in a layered dielectric (after Komsa and Pasquarello, Phys. Rev. Lett. 110, 095505, 2013), whose permittivity is the slab's own answer to a field in r²SCAN. With a hole the bands' fillings are held, with few or no empty bands, so VASP's warnings of too few bands and of their order are expected. The energy is minimised until a step gains under 3 meV, or for at most 16 steps (twice, if those still gain over 30), in PBEsol from the ground state's orbitals, and then in each other functional from the last one's. That aims at the state which grows out of the ground state, though where the hole pulls an empty level down, electrons can drift into it. Charges are Bader's, from critic2, and count the hole's own. They're only a rough guide to a shift, since a hole makes its atom's basin swell, and the border between two atoms of one element moves easily. So a species' gain of Bader electrons overstates what the hole draws from the slab, most of all where its atom is bonded to the surface. A bond here is a distance within about 0.4 Å of the sum of two covalent radii.", "scale": "The calculation gives only differences, so each functional is made to match one measured line of each element, which no shift depends on: O 1s at 539.9 eV in H2O gas (as given by Ozaki et al., 2016); C 1s at 290.84 eV in CH4 gas (as given by Wang and Chong, 2025); Si 2p3/2 at 107.1 eV in SiH4 gas (our estimate from the 107.3 eV that Ozaki et al., 2016 give for Si 2p, which we take for the doublet's centre).", "known_errors": "Our lab check was on OH, water and small molecules on oxides, half of them on TiO₂. r²SCAN missed 14 measured shifts between two lines of one element in one sample by 0.30 eV on average, or 11% of their mean size (HSE06 by 0.31 eV and PBEsol by 0.29 eV), and by 1.1 at most, and had the right sign in 14 of the 14 of 0.2 eV or more. It missed 4 distances between lines of unlike elements by 0.34 eV on average, or 0.16% (HSE06 by 0.26 eV and PBEsol by 0.53 eV), and by 0.5 at most. That met our own marks. It had no case like this one, with such a species on this sort of substrate, so these values' errors may be larger. On the molecules by which we chose the PAW files, r²SCAN's shifts differed on average from those of all-electron PySCF, whose whole core relaxes, by 0.03 eV for O (2%; 8 molecules; 0.05 eV in the final-state part alone), 0.05 eV for C (1%; 10 molecules; 0.03 eV in the final-state part alone) and 0.18 eV for Si (7%; 6 molecules; 0.11 eV in the final-state part alone). In tests on a few insulators and semiconductors, a line moved by 0.03 eV on average and 0.16 at most with the holes twice as far apart, at the same coverage (21 holes, in PBEsol); by 0.03 eV on average and 0.10 at most with a thicker slab (9 holes, in PBEsol); by 0.01 eV on average and 0.08 at most with a finer k-mesh (15 holes, in PBEsol); by 0.03 eV on average and 0.13 at most with a cutoff of 600 eV and exact projectors (9 holes, in r²SCAN). Between our thin slabs of one compound, the distance of the substrate's own lines from each other varies by up to about 0.4 eV (0.7 in SrTiO₃). No shift of a surface species from a free molecule was checked against measurements, and such a one also has the error of the face's vacuum level. The lines are for this coverage, and include the field of the species in the other cells. In three PBEsol tests outside metals, a quarter of the coverage moved a line by 0.14 to 0.37 eV, or 14 to 27% of the species' change to the vacuum level. A line also depends on its structure: bonds 0.02 Å shorter moved one molecule's Hf 4f by 0.22 eV.", "substrate": {"about": "Its own lines are of a hole on one atom near the clean slab's middle, which is only 5 Å under its outermost atoms, moved by their initial-state shifts to the mean of that element's atoms there.", "binding_energy_eV": {"Si 2p3/2": {"r²SCAN": 108.09, "HSE06": 108.1, "PBEsol": 107.83}, "O 1s": {"r²SCAN": 537.34, "HSE06": 537.28, "PBEsol": 537.31}}, "standard_deviation_of_those_atoms'_levels_in_r²SCAN_eV": {"Si": 0.22, "O": 0.18}, "electronic_permittivity_in_the_slab's_middle_in_r²SCAN": 2.3, "change_of_the_vacuum_level_from_the_clean_face's_in_r²SCAN_eV": 0.21}, "lines": [{"line": "O 1s", "atom": "O1", "which_is": "O in C7H6O, bonded to C, and to Si of the surface", "atoms_like_it_with_itself": 1, "bond_lengths_ang": {"C": [1.43], "surface Si": [1.62]}, "height_over_the_clean_face's_outermost_heavy_atom_ang": -0.8, "binding_energy_eV": {"r²SCAN": 536.82, "HSE06": 536.79, "PBEsol": 536.89}, "shifts": [{"from": "the substrate's own line", "eV": {"r²SCAN": -0.52, "HSE06": -0.49, "PBEsol": -0.42}, "initial-state_part_in_r²SCAN_eV": -0.35, "final-state_part_in_r²SCAN_eV": -0.17}, {"from": "free benzaldehyde's O bonded to C", "eV": {"r²SCAN": -0.58, "HSE06": -0.61, "PBEsol": -0.61}, "initial-state_part_in_r²SCAN_eV": -0.08, "final-state_part_in_r²SCAN_eV": -0.5}], "in_r²SCAN": {"bader_charge_without_and_with_the_hole_e": [-1.4, -0.79], "species'_gain_of_bader_electrons_with_the_hole": 0.31, "correction_for_the_hole's_images_already_included_eV": 2.3}}, {"line": "C 1s", "atom": "C2", "which_is": "C in C7H6O, bonded to H, O and C, and to C of the surface", "atoms_like_it_with_itself": 1, "bond_lengths_ang": {"H": [1.09], "O": [1.43], "C": [1.51], "surface C": [1.52]}, "height_over_the_clean_face's_outermost_heavy_atom_ang": -1.0, "binding_energy_eV": {"r²SCAN": 291.16, "HSE06": 291.23, "PBEsol": 291.14}, "shifts": [{"from": "free benzaldehyde's C bonded to H, O and C", "eV": {"r²SCAN": -1.87, "HSE06": -2.02, "PBEsol": -1.84}, "initial-state_part_in_r²SCAN_eV": -0.84, "final-state_part_in_r²SCAN_eV": -1.03}], "in_r²SCAN": {"bader_charge_without_and_with_the_hole_e": [0.54, -0.57], "species'_gain_of_bader_electrons_with_the_hole": 0.6, "correction_for_the_hole's_images_already_included_eV": 2.33}}, {"line": "C 1s", "atom": "C3", "which_is": "C in C7H6O, bonded to H and 2 C", "atoms_like_it_with_itself": 5, "bond_lengths_ang": {"H": [1.08], "C": [1.39, 1.39]}, "height_over_the_clean_face's_outermost_heavy_atom_ang": 2.7, "binding_energy_eV": {"r²SCAN": 289.13, "HSE06": 289.17, "PBEsol": 289.17}, "shifts": [{"from": "free benzaldehyde's C bonded to H and 2 C (the mean of 5 such atoms, at 290.73 eV in r²SCAN, which lie from 290.63 to 290.79)", "eV": {"r²SCAN": -1.6, "HSE06": -1.6, "PBEsol": -1.64}, "initial-state_part_in_r²SCAN_eV": -0.94, "final-state_part_in_r²SCAN_eV": -0.66}], "in_r²SCAN": {"bader_charge_without_and_with_the_hole_e": [-0.16, -1.23], "species'_gain_of_bader_electrons_with_the_hole": 0.13, "range_of_the_like_atoms'_initial-state_shifts_from_this_one_eV": [-0.05, 0.04], "correction_for_the_hole's_images_already_included_eV": 2.57}}, {"line": "C 1s", "atom": "C4", "which_is": "C in C7H6O, bonded to 3 C", "atoms_like_it_with_itself": 1, "bond_lengths_ang": {"C": [1.39, 1.39, 1.51]}, "height_over_the_clean_face's_outermost_heavy_atom_ang": 0.3, "binding_energy_eV": {"r²SCAN": 289.19, "HSE06": 289.25, "PBEsol": 289.28}, "shifts": [{"from": "free benzaldehyde's C bonded to 3 C", "eV": {"r²SCAN": -1.59, "HSE06": -1.59, "PBEsol": -1.61}, "initial-state_part_in_r²SCAN_eV": -0.72, "final-state_part_in_r²SCAN_eV": -0.87}], "in_r²SCAN": {"bader_charge_without_and_with_the_hole_e": [-0.08, -1.22], "species'_gain_of_bader_electrons_with_the_hole": 0.18, "correction_for_the_hole's_images_already_included_eV": 2.47}}, {"line": "Si 2p3/2", "atom": "Si5", "which_is": "surface Si bonded to 2 O and C, and to O of the species", "atoms_like_it_with_itself": 1, "bond_lengths_ang": {"O": [1.63, 1.64], "C": [1.84], "species O": [1.62]}, "height_over_the_clean_face's_outermost_heavy_atom_ang": -1.8, "binding_energy_eV": {"r²SCAN": 107.0, "HSE06": 107.03, "PBEsol": 106.83}, "shifts": [{"from": "the substrate's own line", "eV": {"r²SCAN": -1.09, "HSE06": -1.08, "PBEsol": -1.0}, "initial-state_part_in_r²SCAN_eV": -0.92, "final-state_part_in_r²SCAN_eV": -0.17}], "in_r²SCAN": {"bader_charge_without_and_with_the_hole_e": [3.12, 3.03], "correction_for_the_hole's_images_already_included_eV": 2.25}}, {"line": "C 1s", "atom": "C6", "which_is": "surface C bonded to 3 H, and to C of the species", "atoms_like_it_with_itself": 1, "bond_lengths_ang": {"H": [1.09, 1.09, 1.09], "species C": [1.52]}, "height_over_the_clean_face's_outermost_heavy_atom_ang": -1.8, "binding_energy_eV": {"r²SCAN": 289.14, "HSE06": 289.14, "PBEsol": 289.1}, "in_r²SCAN": {"bader_charge_without_and_with_the_hole_e": [0.03, -1.09], "correction_for_the_hole's_images_already_included_eV": 2.29}}], "agreement_of_the_functionals": {"shifts_whose_sign_they_agree_on": 6, "shifts_whose_sign_they_disagree_on": 0, "their_mean_span": "0.08 eV, or 6% of the shifts' mean size"}, "clean_face's_top_atoms'_binding_energies_in_r²SCAN_eV": ["C bonded to 3 H and Si, 0.7 Å deep: 289.31", "Si bonded to 3 O and C, 1.6 Å deep: 107.43", "O bonded to 2 Si, 1.6 Å deep: 537.11", "Si bonded to 2 O and 2 C, 1.8 Å deep: 106.66", "Si bonded to 4 O, 2.1 Å deep: 108.08"], "structure": {"about": "In Å, with z along the outward normal. The atoms with lines are numbered, and the rest of the species and the slab's nearest atoms follow.", "cell_ang": [[12.048, 0.0, 0.0], [-0.184, 12.041, 0.0], [0.0, 0.0, 25.0]], "atoms": ["O1 0.00 0.00 0.00", "C2 -1.34 0.45 -0.21", "C3 -3.28 1.45 3.49", "C4 -1.97 0.81 1.11", "Si5 1.24 -0.11 -1.03", "C6 -2.17 -0.60 -0.94", "C -1.52 0.28 2.32", "C -2.18 0.60 3.50", "C -3.72 1.99 2.29", "C -3.06 1.67 1.11", "H -1.31 1.35 -0.83", "H -0.66 -0.37 2.33", "H -1.83 0.18 4.44", "H -3.78 1.70 4.42", "H -4.56 2.67 2.27", "H -3.40 2.10 0.17", "H -1.72 -0.86 -1.90", "H -2.25 -1.51 -0.33", "H -3.18 -0.21 -1.12", "O 0.70 0.08 -2.56", "O 2.37 1.03 -0.66", "C 2.14 -1.70 -0.86", "H -0.26 3.12 -0.81", "H -0.01 -2.10 0.73", "H 1.59 -2.49 -1.35", "O -0.91 2.05 -3.14", "H 3.10 -1.65 -1.38", "H 2.31 -1.97 0.18", "O -5.08 3.67 -0.78", "O -2.78 4.74 -0.69", "Si 3.97 0.74 -0.64", "O -5.39 1.28 -1.84", "Si -3.96 4.40 -1.71", "Si 0.37 1.17 -3.68", "C -0.03 4.16 -0.55", "O -3.37 3.33 -2.79", "Si -6.19 2.64 -1.33", "C -0.14 -3.18 0.83", "H -1.13 -3.36 1.24", "Si -2.36 2.48 -3.73"]}, "run_times": ["the ground state of a slab in VASP, in PBEsol and then r²SCAN and then HSE06, with its answer to a field (127 atoms): 1,328 s on 16 vCPUs (AMD EPYC).", "a core hole of a slab in VASP, in PBEsol and then r²SCAN and then HSE06, 6 runs (127 atoms): 596 to 898 s each on 16 vCPUs (AMD EPYC)."]}